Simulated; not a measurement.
{"formula": "Cu3Ti2Ta2O12", "space_group": "C2/m", "property": "lattice thermal conductivity", "of": {"temperature_K": 300}, "method": {"name": "harmonic phonons by finite displacements in r²SCAN", "program": "Our DFT code for the forces and phonopy 4.13 for the interpolation, with our own scripts for the force constants and sums", "known_error": "In our tests of r²SCAN, 11 of 136 crystals with a measured structure had an imaginary mode, and in 7 crystals whose lowest mode was at 20i to 73i cm⁻¹, VASP's lay within 9 cm⁻¹ of it."}, "notes": ["Wavevectors q are in the reciprocal axes of the conventional cell.", "The values leave out spin–orbit coupling.", "The remaining notes are on the crystal's structure and ground state.", "r²SCAN can choose the wrong magnetic order, or give one to a crystal that really has none."], "caution": "Some of these results are doubtful; see the notes after them.", "structure": {"cell": {"a": 10.456, "b": 7.441, "c": 7.433, "beta": 134.67}, "sites": [["Cu", "2a", 0, 0, 0], ["Cu", "2b", 0, 0.5, 0], ["Cu", "2c", 0, 0, 0.5], ["Ti", "4e", 0.25, 0.25, 0], ["Ta", "4f", 0.25, 0.25, 0.5], ["O", "4i", 0.3155, 0, 0.0034], ["O", "4i", 0.3201, 0, 0.6305], ["O", "8j", 0.0004, 0.1886, 0.6826], ["O", "8j", 0.1887, 0.1824, 0.1885]], "relaxed_in": "r²SCAN", "starting_structure": "a calculated one from the Materials Project"}, "values": {"conductivity_W_per_m_K": null}, "ground_state": {"method": "r²SCAN", "program": "our DFT code", "energy_above_hull_meV_per_atom": 24, "magnetic_order": "antiferromagnetic"}, "notes_on_the_results": {"notes": ["No conductivity was calculated, since the Boltzmann equation needs every phonon to be real.", "There are imaginary modes at 4 of the 6 wavevectors that were calculated. The lowest calculated mode is 173i cm⁻¹ at the zone-boundary point q = (1, 0, 0). It has 79% of its kinetic energy on Ti and 20% on O, and moves the atoms mostly along b. Ti moves furthest. So the crystal would distort at 0 K, unless zero-point motion prevents it. Heat can make such a structure stable, which harmonic phonons can't show.", "The remaining notes are on the crystal's structure and ground state.", "Without a U, the gap in r²SCAN of a compound with moments on an open d shell can be several times too narrow."]}, "run_times": {"this_property": ["Our DFT code, r²SCAN single point, 155 runs (spin-polarised): from 59 s (38 atoms, 96 k-points) to 12 min (76 atoms, 48 k-points) on 16 vCPUs, summing to 9.1 h.", "Our DFT code, PBEsol+U single point, 2 runs (38 atoms, 3×3×3 k-mesh, spin-polarised): 66 to 67 s each on 4 vCPUs (Intel Xeon).", "Our DFT code, PBEsol+U single point (38 atoms, 96 k-points, spin-polarised): 30 s on 16 vCPUs (Intel Xeon).", "Our DFT code, PBEsol+U search for the lowest filling of the orbitals (38 atoms, 8 k-points, spin-polarised, light settings): 87 s on 4 vCPUs (Intel Xeon).", "Our DFT code, PBEsol+U relaxation (38 atoms, 3×3×3 k-mesh, spin-polarised, 4 steps): 27 s on 16 vCPUs (Intel Xeon).", "Our DFT code, PBEsol+U single point with band energies, 2 runs (38 atoms, 96 k-points, spin-polarised): 32 s (bands at 47 k-points) and 1.8 min (bands at 20 k-points) on 16 vCPUs.", "Our DFT code, PBEsol+U DFPT permittivity and Born charges with their ground state (38 atoms, 36 k-points, further k-points of its own for the field's response, spin-polarised): 4.2 min on 16 vCPUs (Intel Xeon).", "phonopy, phonon spectrum and thermal properties from given force constants (19 atoms): 8 s on 4 vCPUs (AMD EPYC).", "phonopy, phonon density of states from given force constants (19 atoms): 4 s on 4 vCPUs (AMD EPYC).", "Together these used 148 vCPU-hours."]}}